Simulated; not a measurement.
{"material": "NbIr on CdZnTe₂(001)", "family": "metallic compounds on III–V and II–VI semiconductors", "design": {"semiconductor": "CdZnTe2", "face": "(001)", "contact": "NbIr"}, "name": "NbIr on CdZnTe₂(001)", "semiconductor": "CdZnTe2", "semiconductor_face": "(001)", "contact": "NbIr", "contact_structure": "relaxed from COD 2310164", "contact_space_group": "P4/mmm", "spin": "none, so any magnetic order is left out", "terminating_element": null, "segregated_element": null, "method": "Periodic cells of alternating semiconductor and contact, each with two interfaces and its own orientation of the contact, which takes the strain. The learned potential PET-MAD chose each cell's endings and arrangement. Our DFT code then relaxed all but the semiconductor's middle in r²SCAN (PAW, 480 eV). A barrier joins r²SCAN's Fermi level to the bulk's HSE06 band edges through the electrostatic potential in that middle, with spin–orbit coupling in the valence edge. It and the interface energy are means of the cell's two interfaces. The interface energy is against the bulk semiconductor and the strained contact, whose strain energy is the learned potential's, at the chemical potentials given, which are in the middle of any range that is left free, and against the pure element for any added atoms. That with no reservoir has each cell at the potentials that favour it least, of those that the two crystals allow with the difference between the two mixed elements held as given. A relaxation has settled once its forces are under 0.12 eV/Å and the next step promises under 0.03 eV, or once they are under 0.35 eV/Å and two steps have gained under 0.03 eV.", "check_against_measurements": {"summary": "This method failed its comparison with measurements on such contacts. Against 47 published barriers of cleanly laid contacts on III–V crystals, nearly all pure metals and two on an antimony-covered face, it was 0.30 eV off (root mean square), and 0.19 eV too low on average. The difference between two contacts on one crystal was 0.22 eV off, which is worse than the 0.17 eV of predicting none, though the difference between two semiconductors under one metal did beat that. These compounds, the ordered alloys and interface energies are unchecked. So these values are this method's, and aren't known to be a real contact's.", "properties": {}}, "notes": ["every interface is clean and at 0 K; the search lets the outer 3 to 4 Å of each crystal mix, which for a reactive metal can take up most or all of the contact, as that may be only 11 Å thick", "the search is short and can miss the lowest arrangement, and the barriers have no image lowering or band bending", "the k-mesh is shifted to leave out the zone's centre, so states at a band's very edge aren't sampled; a negative barrier means that the Fermi level lies in the band, and its size is rough", "VASP supplied the band edges' small steps from the k-mesh to the true extrema, and the spin–orbit shift", "the two mixed elements' chemical potentials differ as the energies of formation of CdTe and ZnTe do, or as nearly as the contact allows", "CdZnTe₂ is an ordered crystal, which stands for the alloy with equal parts", "a parent compound's calculated gap is 0.2 to 0.4 eV too narrow, so this crystal's is probably narrower than the real alloy's", "the comparison with measurements above has no II–VI crystal; in a separate one, electron barriers on ZnS, ZnTe and CdTe were nearly 0.4 eV too low"], "caution": "Some of these results are doubtful; see the notes after them.", "electron_barrier_eV": 0.83, "hole_barrier_eV": 0.65, "hse06_band_gap_eV": 1.48, "interface_energy_J_per_m2": 1.12, "interface_energy_with_no_reservoir_J_per_m2": 1.57, "values_are": "means over the cells", "cells_without_a_result": 0, "barrier_standard_error_eV": 0.1, "barrier_standard_error_is": "from these cells' scatter", "chemical_potentials_against_the_elements_eV": {"Cd": -0.56, "Zn": -0.56, "Te": -0.56, "Nb": -0.59, "Ir": -0.59}, "cells": [{"contact_face": "(001)", "contact_strains_percent": [-1.2, -1.2], "area_angstrom2": 39.9, "formula": "Cd8Ir16Nb15Te18Zn8", "electron_barrier_eV": 0.93, "hole_barrier_eV": 0.55, "interface_energy_J_per_m2": 1.23, "k_mesh": [4, 4, 1], "largest_force_eV_per_angstrom": 0.092, "relaxation_settled": true, "thickest_mixed_layer_angstrom": 0.0, "contact_atoms": 31, "contact_atoms_over_3.6_angstrom_from_the_semiconductors": 15, "structure_from_the_learned_potential": {"lattice_angstrom": [[4.468, 4.468, 0.0], [-4.468, 4.468, 0.0], [-4.453, -0.01, 38.724]], "species": ["Nb", "Nb", "Nb", "Nb", "Nb", "Ir", "Ir", "Ir", "Te", "Te", "Cd", "Cd", "Te", "Te", "Zn", "Zn", "Te", "Te", "Cd", "Cd", "Te", "Te", "Zn", "Zn", "Te", "Te", "Cd", "Cd", "Te", "Te", "Zn", "Zn", "Te", "Te", "Cd", "Cd", "Te", "Te", "Zn", "Zn", "Te", "Te", "Ir", "Ir", "Ir", "Nb", "Nb", "Nb", "Nb", "Nb", "Ir", "Ir", "Ir", "Ir", "Ir", "Nb", "Nb", "Nb", "Nb", "Nb", "Ir", "Ir", "Ir", "Ir", "Ir"], "cartesian_positions_angstrom": [[2.228, 4.462, -15.445], [0.49, 8.032, -15.444], [-0.497, 5.363, -15.442], [-1.312, 2.68, -15.333], [1.311, 1.776, -15.333], [-1.33, 7.094, -13.54], [1.325, 6.316, -13.54], [-2.232, 4.471, -13.396], [-0.474, 0.598, -13.033], [0.465, 3.873, -13.025], [-2.123, 6.132, -11.062], [-2.337, 2.795, -11.064], [0.0, 2.233, -9.39], [0.002, 6.701, -9.252], [-0.026, 0.043, -7.838], [0.027, 4.423, -7.839], [2.234, 4.468, -6.376], [-2.234, 4.468, -6.376], [2.234, 2.234, -4.653], [2.234, 6.702, -4.653], [0.0, 6.702, -2.929], [0.0, 2.234, -2.929], [0.0, 0.0, -1.464], [0.0, 4.468, -1.464], [2.234, 4.468, 0.0], [-2.234, 4.468, 0.0], [2.234, 2.234, 1.724], [2.234, 6.702, 1.724], [0.0, 6.702, 3.447], [0.0, 2.234, 3.447], [0.0, 0.0, 4.912], [0.0, 4.468, 4.912], [2.234, 4.468, 6.376], [-2.234, 4.468, 6.376], [2.208, 2.207, 8.107], [2.275, 6.728, 8.108], [0.005, 6.693, 9.818], [0.007, 2.226, 9.872], [3.841, 4.374, 11.395], [0.654, 4.554, 11.398], [-1.619, 2.713, 13.168], [1.638, 1.732, 13.174], [2.246, 4.459, 13.492], [-0.385, 5.339, 13.65], [0.404, 8.041, 13.65], [0.464, 3.525, 15.436], [-0.438, 0.917, 15.439], [1.344, 6.182, 15.543], [-1.319, 7.194, 15.545], [-2.221, 4.453, 15.579], [-0.42, 5.33, 17.443], [-1.322, 2.674, 17.462], [2.242, 4.456, 17.451], [1.342, 1.769, 17.464], [0.438, 8.049, 17.441], [-2.224, 4.454, 19.414], [1.351, 6.247, 19.404], [0.452, 3.564, 19.424], [-0.432, 0.878, 19.423], [-1.33, 7.129, 19.403], [-0.444, 5.356, 21.371], [-1.352, 2.652, 21.376], [2.245, 4.456, 21.371], [1.37, 1.791, 21.376], [0.464, 8.021, 21.37]]}, "structure_relaxed_in_r2scan": {"lattice_angstrom": [[4.468, 4.468, 0.0], [-4.468, 4.468, 0.0], [-4.457, -0.014, 38.69]], "species": ["Nb", "Nb", "Nb", "Nb", "Nb", "Ir", "Ir", "Ir", "Te", "Te", "Cd", "Cd", "Te", "Te", "Zn", "Zn", "Te", "Te", "Cd", "Cd", "Te", "Te", "Zn", "Zn", "Te", "Te", "Cd", "Cd", "Te", "Te", "Zn", "Zn", "Te", "Te", "Cd", "Cd", "Te", "Te", "Zn", "Zn", "Te", "Te", "Ir", "Ir", "Ir", "Nb", "Nb", "Nb", "Nb", "Nb", "Ir", "Ir", "Ir", "Ir", "Ir", "Nb", "Nb", "Nb", "Nb", "Nb", "Ir", "Ir", "Ir", "Ir", "Ir"], "cartesian_positions_angstrom": [[2.23, 4.464, -15.437], [0.488, 8.009, -15.427], [-0.492, 5.387, -15.425], [-1.326, 2.704, -15.316], [1.319, 1.755, -15.317], [-1.352, 7.073, -13.522], [1.348, 6.325, -13.52], [-2.237, 4.465, -13.352], [-0.473, 0.592, -13.082], [0.469, 3.869, -13.082], [-2.135, 6.061, -11.027], [-2.331, 2.869, -11.026], [0.001, 2.233, -9.379], [0.0, 6.701, -9.255], [-0.031, 0.046, -7.841], [0.032, 4.421, -7.841], [2.234, 4.468, -6.376], [-2.234, 4.468, -6.376], [2.234, 2.234, -4.653], [2.234, 6.702, -4.653], [0.0, 6.702, -2.929], [0.0, 2.234, -2.929], [0.0, 0.0, -1.464], [0.0, 4.468, -1.464], [2.234, 4.468, 0.0], [-2.234, 4.468, 0.0], [2.234, 2.234, 1.724], [2.234, 6.702, 1.724], [0.0, 6.702, 3.447], [0.0, 2.234, 3.447], [0.0, 0.0, 4.912], [0.0, 4.468, 4.912], [2.234, 4.468, 6.376], [-2.234, 4.468, 6.376], [2.215, 2.2, 8.117], [2.264, 6.736, 8.117], [0.006, 6.69, 9.874], [0.006, 2.224, 9.882], [3.724, 4.384, 11.325], [0.761, 4.528, 11.325], [-1.622, 2.706, 13.216], [1.64, 1.73, 13.216], [2.242, 4.451, 13.435], [-0.364, 5.33, 13.602], [0.381, 8.043, 13.602], [0.472, 3.543, 15.415], [-0.458, 0.89, 15.416], [1.317, 6.183, 15.527], [-1.304, 7.188, 15.528], [-2.226, 4.452, 15.555], [-0.428, 5.325, 17.446], [-1.324, 2.658, 17.426], [2.242, 4.451, 17.438], [1.34, 1.775, 17.426], [0.445, 8.042, 17.447], [-2.225, 4.45, 19.392], [1.352, 6.246, 19.381], [0.452, 3.563, 19.419], [-0.435, 0.871, 19.416], [-1.335, 7.122, 19.378], [-0.436, 5.353, 21.376], [-1.348, 2.656, 21.345], [2.243, 4.451, 21.358], [1.366, 1.776, 21.344], [0.453, 8.015, 21.376]]}}, {"contact_face": "(001)", "contact_strains_percent": [4.1, 4.1], "area_angstrom2": 79.8, "formula": "Cd16Ir30Nb35Te37Zn16", "electron_barrier_eV": 0.73, "hole_barrier_eV": 0.75, "interface_energy_J_per_m2": 1.0, "rough_electron_barriers_at_the_semiconductors_upper_and_lower_faces_from_the_field_in_its_middle_eV": [0.6, 0.86], "depth_of_the_deepest_atom_whose_bonding_differs_from_the_bulks_angstrom": 3.5, "k_mesh": [4, 4, 1], "largest_force_eV_per_angstrom": 0.105, "relaxation_settled": true, "thickest_mixed_layer_angstrom": 0.1, "contact_atoms": 65, "contact_atoms_over_3.6_angstrom_from_the_semiconductors": 41, "structure_from_the_learned_potential": {"lattice_angstrom": [[8.936, 0.0, 0.0], [0.0, 8.936, 0.0], [1.493, 4.104, 40.828]], "species": ["Ir", "Ir", "Ir", "Ir", "Ir", "Ir", "Ir", "Ir", "Ir", "Nb", "Nb", "Nb", "Nb", "Nb", "Cd", "Nb", "Nb", "Nb", "Te", "Te", "Te", "Te", "Te", "Cd", "Cd", "Cd", "Te", "Te", "Te", "Te", "Zn", "Zn", "Zn", "Zn", "Te", "Te", "Te", "Te", "Cd", "Cd", "Cd", "Cd", "Te", "Te", "Te", "Te", "Zn", "Zn", "Zn", "Zn", "Te", "Te", "Te", "Te", "Cd", "Cd", "Cd", "Cd", "Te", "Te", "Te", "Te", "Zn", "Zn", "Zn", "Zn", "Te", "Te", "Te", "Te", "Cd", "Cd", "Cd", "Cd", "Te", "Te", "Te", "Te", "Zn", "Zn", "Te", "Te", "Te", "Te", "Zn", "Ir", "Zn", "Ir", "Ir", "Nb", "Nb", "Nb", "Nb", "Nb", "Nb", "Nb", "Nb", "Nb", "Ir", "Ir", "Ir", "Ir", "Ir", "Ir", "Ir", "Ir", "Ir", "Nb", "Nb", "Nb", "Nb", "Nb", "Nb", "Nb", "Nb", "Nb", "Ir", "Ir", "Ir", "Ir", "Ir", "Ir", "Ir", "Ir", "Ir", "Nb", "Nb", "Nb", "Nb", "Nb", "Nb", "Nb", "Nb", "Nb"], "cartesian_positions_angstrom": [[7.539, 2.222, -16.786], [7.565, 8.228, -16.798], [4.503, 2.294, -16.742], [4.481, 5.241, -16.738], [1.567, 5.263, -16.687], [4.464, 8.196, -16.676], [1.53, 2.245, -16.638], [1.515, 8.222, -16.625], [7.532, 5.248, -16.614], [6.016, 6.749, -15.05], [5.991, 3.736, -15.03], [2.983, 0.832, -15.009], [0.094, 3.723, -15.008], [3.084, 3.808, -14.79], [5.895, 0.764, -14.765], [8.857, 0.653, -14.772], [0.116, 6.791, -14.775], [2.971, 6.623, -14.763], [7.526, 2.581, -12.938], [4.829, 5.26, -12.944], [1.324, 4.977, -12.834], [7.281, 7.89, -12.828], [1.861, 8.542, -12.802], [3.597, 2.206, -12.31], [2.121, 6.709, -10.26], [6.868, 2.25, -10.068], [4.255, 2.242, -9.457], [4.688, 6.739, -9.418], [8.56, 6.673, -9.278], [0.458, 2.198, -9.247], [0.01, -0.049, -7.84], [0.016, 4.464, -7.846], [4.447, -0.086, -7.849], [4.451, 4.596, -7.86], [6.702, 8.936, -6.376], [6.702, 4.468, -6.376], [2.234, 0.0, -6.376], [2.234, 4.468, -6.376], [6.702, 6.702, -4.653], [6.702, 2.234, -4.653], [2.234, 6.702, -4.653], [2.234, 2.234, -4.653], [8.936, 6.702, -2.929], [0.0, 2.234, -2.929], [4.468, 6.702, -2.929], [4.468, 2.234, -2.929], [0.0, 0.0, -1.464], [0.0, 4.468, -1.464], [4.468, 0.0, -1.464], [4.468, 4.468, -1.464], [6.702, 8.936, 0.0], [6.702, 4.468, 0.0], [2.234, 0.0, 0.0], [2.234, 4.468, 0.0], [6.702, 6.702, 1.724], [6.702, 2.234, 1.724], [2.234, 6.702, 1.724], [2.234, 2.234, 1.724], [8.936, 6.702, 3.447], [0.0, 2.234, 3.447], [4.468, 6.702, 3.447], [4.468, 2.234, 3.447], [0.0, 0.0, 4.912], [0.0, 4.468, 4.912], [4.468, 0.0, 4.912], [4.468, 4.468, 4.912], [6.702, 8.936, 6.376], [6.702, 4.468, 6.376], [2.234, 0.0, 6.376], [2.234, 4.468, 6.376], [6.684, 6.677, 8.13], [6.888, 2.238, 8.068], [2.202, 6.684, 8.119], [2.168, 2.234, 8.062], [4.524, 2.425, 9.516], [4.391, 6.465, 10.061], [9.0, 2.54, 9.949], [8.907, 6.663, 9.921], [4.542, 8.991, 10.237], [8.975, 0.133, 10.856], [2.782, 3.7, 12.461], [2.732, 0.107, 12.528], [6.362, 3.647, 12.472], [6.349, 0.185, 12.574], [9.102, 6.344, 12.742], [9.041, 3.366, 12.811], [5.849, 6.322, 12.874], [3.11, 6.353, 12.885], [9.033, 0.349, 13.379], [4.523, 1.909, 14.407], [7.564, 4.904, 14.706], [1.621, 2.093, 14.723], [1.505, 4.91, 14.754], [4.511, 7.905, 14.724], [7.445, 2.079, 14.688], [7.453, 7.703, 14.827], [4.433, 4.886, 14.812], [1.651, 7.666, 14.868], [5.984, 3.384, 16.52], [6.009, 0.467, 16.464], [5.965, 6.343, 16.622], [3.076, 3.39, 16.588], [3.064, 0.463, 16.492], [3.078, 6.349, 16.798], [8.982, 3.364, 16.554], [8.995, 0.459, 16.41], [8.993, 6.362, 16.671], [4.559, 1.886, 18.452], [4.613, 7.987, 18.448], [4.619, 4.76, 18.497], [1.522, 1.873, 18.449], [1.471, 8.0, 18.439], [1.48, 4.753, 18.487], [7.512, 1.876, 18.447], [7.511, 7.946, 18.433], [7.5, 4.81, 18.475], [6.039, 3.373, 20.389], [6.02, 0.414, 20.392], [6.029, 6.381, 20.296], [3.036, 3.374, 20.338], [3.048, 0.417, 20.339], [3.039, 6.38, 20.1], [8.99, 3.385, 20.42], [8.992, 0.424, 20.375], [8.986, 6.369, 20.302], [4.517, 1.943, 22.239], [4.477, 7.775, 22.204], [4.496, 4.91, 22.172], [1.577, 1.877, 22.237], [1.576, 7.815, 22.18], [1.637, 4.942, 22.167], [7.5, 1.879, 22.237], [7.532, 7.836, 22.2], [7.468, 4.898, 22.243]]}, "structure_relaxed_in_r2scan": {"lattice_angstrom": [[8.936, 0.0, 0.0], [0.0, 8.936, 0.0], [1.474, 4.126, 40.717]], "species": ["Ir", "Ir", "Ir", "Ir", "Ir", "Ir", "Ir", "Ir", "Ir", "Nb", "Nb", "Nb", "Nb", "Nb", "Cd", "Nb", "Nb", "Nb", "Te", "Te", "Te", "Te", "Te", "Cd", "Cd", "Cd", "Te", "Te", "Te", "Te", "Zn", "Zn", "Zn", "Zn", "Te", "Te", "Te", "Te", "Cd", "Cd", "Cd", "Cd", "Te", "Te", "Te", "Te", "Zn", "Zn", "Zn", "Zn", "Te", "Te", "Te", "Te", "Cd", "Cd", "Cd", "Cd", "Te", "Te", "Te", "Te", "Zn", "Zn", "Zn", "Zn", "Te", "Te", "Te", "Te", "Cd", "Cd", "Cd", "Cd", "Te", "Te", "Te", "Te", "Zn", "Zn", "Te", "Te", "Te", "Te", "Zn", "Ir", "Zn", "Ir", "Ir", "Nb", "Nb", "Nb", "Nb", "Nb", "Nb", "Nb", "Nb", "Nb", "Ir", "Ir", "Ir", "Ir", "Ir", "Ir", "Ir", "Ir", "Ir", "Nb", "Nb", "Nb", "Nb", "Nb", "Nb", "Nb", "Nb", "Nb", "Ir", "Ir", "Ir", "Ir", "Ir", "Ir", "Ir", "Ir", "Ir", "Nb", "Nb", "Nb", "Nb", "Nb", "Nb", "Nb", "Nb", "Nb"], "cartesian_positions_angstrom": [[7.528, 2.216, -16.751], [7.546, 8.195, -16.974], [4.496, 2.271, -16.712], [4.48, 5.171, -16.616], [1.582, 5.192, -16.652], [4.466, 8.147, -16.917], [1.544, 2.22, -16.607], [1.513, 8.174, -16.837], [7.578, 5.19, -16.485], [6.005, 6.77, -15.157], [5.998, 3.675, -14.996], [2.988, 0.706, -15.11], [0.107, 3.638, -14.97], [3.094, 3.774, -14.828], [5.899, 0.713, -14.92], [8.86, 0.642, -14.917], [0.171, 6.826, -14.881], [2.994, 6.647, -14.846], [7.516, 2.529, -12.926], [4.843, 5.315, -12.991], [1.324, 4.984, -12.875], [7.297, 7.866, -12.94], [1.851, 8.526, -12.885], [3.68, 2.144, -12.439], [2.134, 6.709, -10.246], [6.854, 2.278, -10.03], [4.22, 2.233, -9.515], [4.712, 6.746, -9.434], [8.556, 6.682, -9.306], [0.455, 2.207, -9.247], [0.005, -0.044, -7.85], [0.015, 4.477, -7.855], [4.445, -0.092, -7.857], [4.447, 4.613, -7.872], [6.702, 8.936, -6.376], [6.702, 4.468, -6.376], [2.234, 0.0, -6.376], [2.234, 4.468, -6.376], [6.702, 6.702, -4.653], [6.702, 2.234, -4.653], [2.234, 6.702, -4.653], [2.234, 2.234, -4.653], [8.936, 6.702, -2.929], [0.0, 2.234, -2.929], [4.468, 6.702, -2.929], [4.468, 2.234, -2.929], [0.0, 0.0, -1.464], [0.0, 4.468, -1.464], [4.468, 0.0, -1.464], [4.468, 4.468, -1.464], [6.702, 8.936, 0.0], [6.702, 4.468, 0.0], [2.234, 0.0, 0.0], [2.234, 4.468, 0.0], [6.702, 6.702, 1.724], [6.702, 2.234, 1.724], [2.234, 6.702, 1.724], [2.234, 2.234, 1.724], [8.936, 6.702, 3.447], [0.0, 2.234, 3.447], [4.468, 6.702, 3.447], [4.468, 2.234, 3.447], [0.0, 0.0, 4.912], [0.0, 4.468, 4.912], [4.468, 0.0, 4.912], [4.468, 4.468, 4.912], [6.702, 8.936, 6.376], [6.702, 4.468, 6.376], [2.234, 0.0, 6.376], [2.234, 4.468, 6.376], [6.693, 6.685, 8.14], [6.87, 2.232, 8.075], [2.189, 6.686, 8.141], [2.18, 2.23, 8.07], [4.521, 2.41, 9.56], [4.432, 6.455, 9.988], [9.0, 2.615, 9.919], [8.908, 6.772, 9.962], [4.499, 8.964, 10.255], [8.978, 0.25, 10.926], [2.777, 3.726, 12.546], [2.693, 0.041, 12.608], [6.387, 3.693, 12.543], [6.335, 0.193, 12.656], [9.083, 6.312, 12.738], [9.05, 3.403, 12.833], [5.794, 6.362, 12.828], [3.017, 6.325, 12.98], [9.0, 0.3, 13.462], [4.526, 1.951, 14.514], [7.518, 4.955, 14.818], [1.571, 2.115, 14.73], [1.468, 4.956, 14.853], [4.515, 7.804, 14.827], [7.452, 2.129, 14.726], [7.38, 7.654, 14.944], [4.534, 5.014, 14.879], [1.619, 7.638, 14.978], [5.958, 3.376, 16.52], [5.967, 0.518, 16.4], [5.981, 6.326, 16.919], [3.074, 3.391, 16.51], [3.052, 0.521, 16.418], [3.065, 6.346, 16.887], [8.972, 3.367, 16.587], [8.973, 0.47, 16.38], [8.972, 6.335, 16.865], [4.517, 1.929, 18.484], [4.512, 8.129, 18.394], [4.511, 4.593, 18.534], [1.531, 1.907, 18.445], [1.518, 8.125, 18.384], [1.545, 4.594, 18.525], [7.485, 1.899, 18.451], [7.499, 8.126, 18.379], [7.48, 4.582, 18.543], [6.011, 3.349, 20.566], [6.004, 0.404, 20.274], [5.999, 6.396, 19.989], [3.019, 3.34, 20.536], [3.015, 0.401, 20.269], [3.019, 6.39, 20.007], [8.978, 3.357, 20.542], [8.983, 0.405, 20.274], [8.978, 6.386, 19.974], [4.519, 1.679, 22.164], [4.513, 7.791, 22.067], [4.504, 5.116, 22.015], [1.501, 1.675, 22.176], [1.511, 7.807, 22.08], [1.553, 5.124, 22.022], [7.504, 1.637, 22.142], [7.492, 7.81, 22.068], [7.504, 5.123, 22.051]]}}], "notes_on_the_results": {"notes": ["in cells 1 and 2 the two interfaces together are rich in the semiconductor's anions, as the search could choose among a face's endings and add atoms; a real contact with fewer to draw on could have another barrier", "the search could add or remove atoms at the chemical potentials given, as if from a reservoir, and the interface energy includes what that gained; had the two crystals been their only source, with pure elements left over or the alloy's proportions shifted, the same cells would give 1.57 J/m², or less if those elements reacted in turn", "along (001) this ordered alloy is a stack of pure planes, and the search tried only three of each face's four endings, so which parent compound's layer meets the contact, and a surplus of up to a plane, may come from that limit or from only a slight preference"]}, "run_times": ["structure search with the learned potential PET-MAD, 2 runs (65 to 134 atoms): 508 to 584 s each on 16 vCPUs (AMD EPYC, Intel Xeon).", "r²SCAN relaxation in our DFT code, 2 runs (65 to 134 atoms): 46 to 815 s each on 16 vCPUs (AMD EPYC).", "r²SCAN single point in our DFT code (65 atoms): 266 s on 16 vCPUs (Intel Xeon).", "r²SCAN single point in our DFT code (134 atoms): 246 s on 60 vCPUs (AMD EPYC)."]}